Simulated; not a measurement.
{"material": "A free film of monoclinic (P2₁/c) HfO2 with (-111) faces, 3 layers of cations thick, with its lattice free, bare", "series": ["A free film of monoclinic (P2₁/c) HfO2 with (-111) faces, 3 layers of cations thick, bare. What changes is the strain.", "A free film of monoclinic (P2₁/c) HfO2 with (-111) faces, with its lattice free, bare. What changes is the thickness.", "A free film of a compound in the phase monoclinic (P2₁/c) with (-111) faces, 3 layers of cations thick, with its lattice free, bare. What changes is the compound.", "A free film of HfO2 with faces that come from the fluorite cube's {111}, 3 layers of cations thick, with its lattice free, bare. What changes is the phase and its face."], "method": "Plane-wave PAW DFT in VASP 6.6.1, with static nuclei and a 600 eV cutoff, on a neutral periodic film of Hf12O24 with 14 Å of vacuum and a dipole correction. It was cut from the crystal's r²SCAN+rVV10 structure (indexed on a cell of 5.087, 5.183 and 5.249 Å at 90.0°, 99.3° and 90.0°), with a face of 6.693 × 7.262 Å at 63.7°. Energies are on a 1×2 k-mesh that is shifted off Γ. Levels are on a 2×2 one with Γ, which can miss a band's edge, and so are HSE06's energies, as differences from r²SCAN+rVV10's. One-shot HSE06 is HSE06's energy and levels on r²SCAN+rVV10's orbitals, without self-consistency. There is no vibrational energy, substrate or electrode. It began as the film that was found at that lattice with the help of the learned potential PET-MAD, whose search is in its own record, and r²SCAN+rVV10 then relaxed its atoms and its face's cell, with steps from PET-MAD. Areas are those before that, and its bonds are compared with the crystal's with that strain undone. Every atom was free, with no symmetry. The other functionals' values are single points on that structure and on its crystal's. By our own marks, a film keeps its phase if at most a twentieth of its middle layers' bonds break, as few are new, and as vectors they lie within 0.42 Å of the crystal's on average. A bond that moves by over 1.2 Å counts as broken.", "known_errors": ["r²SCAN+rVV10's bare surface energies, as means over Wulff shapes, against 17 measured on oxides, nearly all by calorimetry on powders: 28% off on average (our mark is 25%), and 7 are too large in size; the changes between them are 79% off (mark 50%), and 37 of 49 go the right way. This missed our marks. The measurements disagree too: monoclinic ZrO2 has 3.45 J/m² by its heat of solution (Radha et al., 2009), and 1.93 by that of adsorbing water (Drazin and Castro, 2015).", "r²SCAN+rVV10's shifts of the outer atoms, against 18 from diffraction on TiO2, Al2O3, MgO and ZnO: 64% off on average (our mark is 40%), and 12 are too large in size; 16 of 18 have the right sign. This missed our marks.", "The crystals' ionisation energies in HSE06, one-shot or self-consistent, against 9 from photoemission on oxides and GaN: 7% off on average (our mark is 10%), and 3 are too large in size; the changes between them are 71% off (mark 50%), and 24 of 27 go the right way. This missed our marks.", "A search with twice the effort, from another seed, found a lower form, by over 0.02 J/m², in 0 of 40 bare films that keep their phase. The largest gain was 0.00 J/m², or 0% of their mean surface energy.", "The records give the forms so found, but a film with no such start may have missed as much.", "In PBEsol, Quantum ESPRESSO's energies for each area differ from VASP's by 1.1% on average, in 82 of our bare films.", "On average over the 348 of our bare HfO2 films that had both, one-shot HSE06 differs from self-consistent HSE06 by 0.3% in the energy for each area, +0.05 eV (+0.6%) in the ionisation energy and +0.13 eV (+2.5%) in the gap.", "Another code, our DFT code, with its own PAW files, puts the polar, antipolar and tetragonal crystals' r²SCAN+rVV10 energies over the monoclinic's within 2.1 meV per cation of VASP's, and within 3.5%."], "thickness_at_the_crystal's_density_nm": 0.94, "r²SCAN+rVV10_phase": "Of the 50 bonds that its middle has as cut, it has broken 0, and it has made 0 new. As vectors they lie 0.10 Å from the crystal's. The coordination there is 6.9. So it keeps its phase.", "energies": {"about": "The film's energy over that of its crystal, for the area of its two faces, so it's their mean.", "surface_energy_J_per_m2": {"r²SCAN+rVV10": 1.451, "r²SCAN": 1.227, "PBEsol": 1.128, "LDA": 1.3, "one-shot HSE06": 1.087, "HSE06": 1.083, "spread_as_percent_of_the_main_value": 25}, "the_compound's_usual_phase": "monoclinic (P2₁/c)", "the_film's_energy_over_that_phase's_crystal_meV_per_cation": {"r²SCAN+rVV10": 657.3, "r²SCAN": 555.9, "PBEsol": 511.3, "LDA": 589.1, "one-shot HSE06": 492.5, "HSE06": 490.7}}, "r²SCAN+rVV10_stress": {"principal_strains_percent": [-0.57, -2.27], "energy_gained_by_freeing_the_lattice_meV_per_cation": 23.3}, "levels_eV": {"the_top's_vacuum_over_the_bottom's": {"r²SCAN+rVV10": 0.0, "r²SCAN": 0.0, "PBEsol": 0.0, "LDA": 0.0, "HSE06": 0.0}, "about_the_edges": "Against the vacuum beside each face. The film's own edges are its last filled and first empty levels, wherever in the film they lie. The crystal's edges are those of the bulk, placed by the mean potential at the middle layers' cations, so they leave out surface states and confinement.", "the_film's_own_edges": {"r²SCAN+rVV10": {"top": {"ionisation_energy": 6.91, "electron_affinity": 2.53}, "bottom": {"ionisation_energy": 6.91, "electron_affinity": 2.53}, "gap": 4.37}, "one-shot HSE06": {"top": {"ionisation_energy": 7.66, "electron_affinity": 2.07}, "bottom": {"ionisation_energy": 7.66, "electron_affinity": 2.07}, "gap": 5.59}, "HSE06": {"top": {"ionisation_energy": 7.61, "electron_affinity": 2.13}, "bottom": {"ionisation_energy": 7.61, "electron_affinity": 2.13}, "gap": 5.48}}, "the_crystal's_edges": {"r²SCAN+rVV10": {"top": {"ionisation_energy": 7.27, "electron_affinity": 2.72}, "bottom": {"ionisation_energy": 7.27, "electron_affinity": 2.71}, "gap": 4.56}, "one-shot HSE06": {"top": {"ionisation_energy": 8.01, "electron_affinity": 2.25}, "bottom": {"ionisation_energy": 8.01, "electron_affinity": 2.25}, "gap": 5.75}, "HSE06": {"top": {"ionisation_energy": 7.97, "electron_affinity": 2.32}, "bottom": {"ionisation_energy": 7.97, "electron_affinity": 2.32}, "gap": 5.65}}}, "r²SCAN+rVV10_structure": {"about": "Coordinations are Hoppe's effective ones, with their weighted bond lengths. An anion's charge is Bader's, with its hydrogens'. A face's anions are those down to 1.2 Å under its outer layer of cations.", "space_group_within_0.05_A": "P-1", "its_cut_leaves_two_like_faces": true, "the_crystal": {"coordination": 6.8, "bond_A": 2.125, "bader_charge_e": 2.65, "anions": ["4 O on 3 cations at 2.08 Å, -1.30 e", "4 O on 4 cations at 2.19 Å, -1.35 e"]}, "layers_of_cations_from_the_top": {"coordination": [5.9, 6.9, 5.9], "bond_A": [2.095, 2.115, 2.095], "bader_charge_e": [2.62, 2.65, 2.62]}, "spacings_between_them_A": [3.183, 3.183], "their_changes_from_the_crystal's_percent": [1.5, 1.5], "each_face's_anions_and_any_foreign_ones_inside": {"top": ["1 O on 2 cations at 1.96 Å, -1.21 e", "4 O on 3 cations at 2.11 Å, -1.32 e", "2 O on 4 cations at 2.17 Å, -1.35 e"], "bottom": ["1 O on 2 cations at 1.96 Å, -1.21 e", "4 O on 3 cations at 2.11 Å, -1.32 e", "2 O on 4 cations at 2.17 Å, -1.35 e"]}, "cell_A": [[6.544, 0.019, 0.0], [3.168, 6.478, 0.0], [0.0, 0.0, 22.9]], "fractional_positions": {"O": "0.3916 0.9435 0.6936; 0.7668 0.0750 0.6750; 0.2991 0.5896 0.6700; 0.0013 0.2577 0.6553; 0.7283 0.6192 0.6401; 0.4106 0.2625 0.6079; 0.9619 0.7902 0.5979; 0.3106 0.9244 0.5833; 0.7090 0.3276 0.5561; 0.0674 0.4387 0.5397; 0.6171 0.9715 0.5284; 0.3099 0.6143 0.5113; 0.0241 0.9953 0.4887; 0.7168 0.6381 0.4716; 0.2665 0.1709 0.4603; 0.6250 0.2819 0.4439; 0.0233 0.6853 0.4167; 0.3721 0.8194 0.4021; 0.9233 0.3472 0.3921; 0.6055 0.9905 0.3599; 0.3326 0.3520 0.3447; 0.0348 0.0200 0.3300; 0.5671 0.5347 0.3250; 0.9422 0.6662 0.3064", "Hf": "0.1312 0.9314 0.6544; 0.6451 0.3744 0.6426; 0.0841 0.4850 0.6295; 0.5950 0.9350 0.6295; 0.4292 0.3006 0.5160; 0.9477 0.7563 0.5046; 0.3863 0.8533 0.4954; 0.9047 0.3089 0.4840; 0.7389 0.6747 0.3705; 0.2498 0.1247 0.3705; 0.6889 0.2352 0.3573; 0.2027 0.6783 0.3456"}}, "run_times": ["a crystal's r²SCAN+rVV10 relaxation in VASP, with steps from PET-MAD (12 atoms): 473 s on 16 vCPUs (AMD EPYC).", "a search of the faces with the learned potential PET-MAD, 2 runs (36 atoms): 132 to 256 s each on 16 vCPUs (AMD EPYC, Intel Xeon).", "a film's r²SCAN+rVV10 relaxation in VASP, with steps from PET-MAD, 2 runs (36 atoms): 496 to 1,009 s each on 16 vCPUs (AMD EPYC).", "relaxations with the learned potential PET-MAD (36 atoms): 28 s on 8 vCPUs (Intel Xeon).", "a film's single points in VASP, in r²SCAN+rVV10, r²SCAN, PBEsol and the LDA, with Bader's charges by critic2 (36 atoms): 486 s on 16 vCPUs (AMD EPYC).", "a film's one-shot HSE06 single point in VASP, after one in r²SCAN+rVV10 (36 atoms): 573 s on 16 vCPUs (AMD EPYC).", "a film's HSE06 single point in VASP, after one in r²SCAN+rVV10 (36 atoms): 1,896 s on 32 vCPUs (AMD EPYC).", "a crystal's single points in VASP, in r²SCAN+rVV10, r²SCAN, PBEsol and the LDA, with Bader's charges by critic2 (12 atoms): 213 s on 8 vCPUs (AMD EPYC).", "a crystal's one-shot HSE06 single point in VASP, after one in r²SCAN+rVV10, 2 runs (12 atoms): 135 to 283 s each on 8 vCPUs (AMD EPYC).", "a crystal's HSE06 single point in VASP, after one in r²SCAN+rVV10, 2 runs (12 atoms): 583 to 653 s each on 32 vCPUs (AMD EPYC, Intel Xeon).", "a crystal's single points in VASP, in r²SCAN+rVV10, r²SCAN, PBEsol and the LDA, with Bader's charges by critic2 (12 atoms): 176 s on 16 vCPUs (AMD EPYC)."]}